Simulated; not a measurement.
{"series": "Mo((CH3)3CN)2(N(CH3)2)2* → Mo((CH3)3CN)2(CH3NCH2)(N(CH3)2)* + H*, on the clean faces of conductors", "what_changes": "the face", "about": "These values are gathered from the members' own records, and the series may have further members that aren't given here. A pair of members is compared in the methods that have both. The methods disagree on it if two put it in opposite orders, each by more than any stated margin, and it's otherwise too close to tell if one is within that margin. Signs are counted likewise. A percentage is null where the mean size is within the margin. Agreement between methods doesn't show that they're right.", "quantities": [{"quantity": "the reaction's energy, in eV", "methods_and_checks": ["Plane-wave PAW DFT. rev-vdW-DF2 made the structures and vibrations, from starts that learned potentials proposed, and r²SCAN+rVV10, optB88-vdW and RPBE are single points on those structures. optB88-vdW is close kin to rev-vdW-DF2, so their agreement shows little, and RPBE has no dispersion, so it binds large fragments too weakly. A star marks what is adsorbed. Each fragment is alone in its cell on a clean face, where a film that grows is crowded and rough. Energies are electronic, with no zero-point energy unless they say so. Against 9 binding energies of H, O and small molecules on Ru, Rh and Ir, derived from measurements, the mean absolute error was 0.33 eV (29% of the mean size) in rev-vdW-DF2, 0.49 (43%) in r²SCAN+rVV10, 0.33 (29%) in optB88-vdW and 0.29 (25%) in RPBE. In rev-vdW-DF2, all of them were too strong. RPBE's error is mostly that of NH₃ and two alkanes, which it binds too weakly or not at all. In rev-vdW-DF2, 7 differences between them of over 0.2 eV (0.61 on average) were 25% off, and 100% had the right sign. So rev-vdW-DF2 missed our pass mark (0.2 eV and 25%, with differences under 50% off and 85% right in sign). Trends between faces are barely tested. No measured case had a halogen, a precursor or a large ligand, or was on Mo or a compound. In all 26 whole reactions that were checked against tabulated enthalpies (of metal halides, carbonyls and RuO₄), all four methods put the way from the gaseous precursor to the film too far uphill, by a mean 1.6 to 1.9 eV a molecule (47% to 57% of the mean size). Their spread doesn't show this error, and how it's shared among the steps is unknown."], "members": [{"member": "Mo(110)", "rev-vdW-DF2": -0.9, "r²SCAN+rVV10": -0.96, "optB88-vdW": -0.86, "RPBE": -1.12}, {"member": "Mo(111)", "rev-vdW-DF2": -0.84, "r²SCAN+rVV10": -0.9, "optB88-vdW": -0.79, "RPBE": -0.71}, {"member": "Mo(321)", "rev-vdW-DF2": -1.15, "r²SCAN+rVV10": -1.24, "optB88-vdW": -1.04, "RPBE": -1.07}, {"member": "Mo₃Si(110)", "rev-vdW-DF2": 0.41, "r²SCAN+rVV10": 0.53, "optB88-vdW": 0.48, "RPBE": 0.16}, {"member": "Mo₅Si₃(110)", "rev-vdW-DF2": -0.07, "r²SCAN+rVV10": 0.0, "optB88-vdW": 0.1, "RPBE": 1.29}, {"member": "hexagonal MoSi₂(10-11)", "rev-vdW-DF2": -0.6, "r²SCAN+rVV10": -0.65, "optB88-vdW": -0.54, "RPBE": -0.39}, {"member": "tetragonal MoSi₂(110)", "rev-vdW-DF2": 0.08, "r²SCAN+rVV10": 0.14, "optB88-vdW": 0.15, "RPBE": 0.18}, {"member": "tetragonal MoSi₂(112)", "rev-vdW-DF2": 0.04, "r²SCAN+rVV10": -0.03, "optB88-vdW": 0.07, "RPBE": -0.18}, {"member": "β-Mo₂N(001)", "note": "Mo((CH3)3CN)2(CH3NCH2)(N(CH3)2)* had the program's warning on its electronic state: density in vacuum.", "rev-vdW-DF2": -0.1, "r²SCAN+rVV10": -0.1, "optB88-vdW": -0.02, "RPBE": 0.1}], "agreement": {"margin": 0.05, "all methods but RPBE": {"on_each_member's_sign": {"agree": 6, "disagree": 1, "too_close_to_tell": 2}, "on_each_pair's_order": {"agree": 32, "disagree": 0, "too_close_to_tell": 4}}, "all methods": {"on_each_member's_sign": {"agree": 6, "disagree": 3}, "on_each_pair's_order": {"agree": 28, "disagree": 4, "too_close_to_tell": 4}}, "r²SCAN+rVV10 against rev-vdW-DF2": {"on_each_member's_sign": {"agree": 7, "disagree": 0, "too_close_to_tell": 2}, "on_each_pair's_order": {"agree": 33, "disagree": 0, "too_close_to_tell": 3}, "mean_difference": -0.00889, "mean_absolute_difference_as_percent_of_the_mean_size": 13.8, "mean_absolute_difference_in_changes_between_members_as_percent_of_their_mean_size": 13.6}, "optB88-vdW against rev-vdW-DF2": {"on_each_member's_sign": {"agree": 6, "disagree": 1, "too_close_to_tell": 2}, "on_each_pair's_order": {"agree": 32, "disagree": 0, "too_close_to_tell": 4}, "mean_difference": 0.0756, "mean_absolute_difference_as_percent_of_the_mean_size": 16.2, "mean_absolute_difference_in_changes_between_members_as_percent_of_their_mean_size": 7.3}, "RPBE against rev-vdW-DF2": {"on_each_member's_sign": {"agree": 6, "disagree": 2, "too_close_to_tell": 1}, "on_each_pair's_order": {"agree": 28, "disagree": 4, "too_close_to_tell": 4}, "mean_difference": 0.154, "mean_absolute_difference_as_percent_of_the_mean_size": 66.1, "mean_absolute_difference_in_changes_between_members_as_percent_of_their_mean_size": 75.2}}}, {"quantity": "the barrier, as the rise from the reactants to the highest of them, the top and the products, in eV", "methods_and_checks": ["Plane-wave PAW DFT. rev-vdW-DF2 made the structures and vibrations, from starts that learned potentials proposed, and r²SCAN+rVV10, optB88-vdW and RPBE are single points on those structures. optB88-vdW is close kin to rev-vdW-DF2, so their agreement shows little, and RPBE has no dispersion, so it binds large fragments too weakly. A star marks what is adsorbed. Each fragment is alone in its cell on a clean face, where a film that grows is crowded and rough. Energies are electronic, with no zero-point energy unless they say so. Against 15 barriers of small molecules on Ru, Rh, Ir and NiAl, derived from measurements (three are those of functionals that match molecular beams, one of them RPBE), the mean absolute error was 0.41 eV (46% of the mean size) in rev-vdW-DF2, 0.50 (55%) in r²SCAN+rVV10, 0.35 (39%) in optB88-vdW and 0.16 (18%) in RPBE. On average rev-vdW-DF2 put the 7 from the gas 0.56 eV (77%) too low, the 5 splittings on the surface 0.29 eV (31%) too low and the 3 recombinations 0.28 eV (22%) too high. In rev-vdW-DF2, 29 differences between them of over 0.2 eV (0.87 on average) were 58% off, and 86% had the right sign. So rev-vdW-DF2 missed our pass mark (0.2 eV and 25%, with differences under 50% off and 85% right in sign). RPBE met it. Trends between faces are barely tested. No measured case had a halogen, a precursor or a large ligand, or was on Mo or a silicide. In all 26 whole reactions that were checked against tabulated enthalpies (of metal halides, carbonyls and RuO₄), all four methods put the way from the gaseous precursor to the film too far uphill, by a mean 1.6 to 1.9 eV a molecule (47% to 57% of the mean size). Their spread doesn't show this error, and how it's shared among the steps is unknown."], "members": [{"member": "Mo(110)", "rev-vdW-DF2": 0.42, "r²SCAN+rVV10": 0.45, "optB88-vdW": 0.49, "RPBE": 0.48}, {"member": "Mo(111)", "rev-vdW-DF2": 0.12, "r²SCAN+rVV10": 0.13, "optB88-vdW": 0.18, "RPBE": 0.14}, {"member": "Mo(321)", "rev-vdW-DF2": 0.54, "r²SCAN+rVV10": 0.57, "optB88-vdW": 0.64, "RPBE": 0.61}, {"member": "Mo₃Si(110)", "rev-vdW-DF2": 0.92, "r²SCAN+rVV10": 1.04, "optB88-vdW": 0.99, "RPBE": 0.63}, {"member": "Mo₅Si₃(110)", "rev-vdW-DF2": 1.0, "r²SCAN+rVV10": 1.12, "optB88-vdW": 1.22, "RPBE": 2.36}, {"member": "hexagonal MoSi₂(10-11)", "note": "Further bonds part past its top.", "rev-vdW-DF2": 1.11, "r²SCAN+rVV10": 1.21, "optB88-vdW": 1.19, "RPBE": 1.32}, {"member": "tetragonal MoSi₂(110)", "rev-vdW-DF2": 0.38, "r²SCAN+rVV10": 0.42, "optB88-vdW": 0.38, "RPBE": 0.38}, {"member": "tetragonal MoSi₂(112)", "note": "The top moves an atom of the slab by 0.81 Å, so it doesn't simply lie on the face as that was cut. ", "rev-vdW-DF2": 1.36, "r²SCAN+rVV10": 1.47, "optB88-vdW": 1.39, "RPBE": 2.11}, {"member": "β-Mo₂N(001)", "note": "Mo((CH3)3CN)2(CH3NCH2)(N(CH3)2)* had the program's warning on its electronic state: density in vacuum. The top had the program's warning on its electronic state: density in vacuum.", "rev-vdW-DF2": 0.81, "r²SCAN+rVV10": 0.85, "optB88-vdW": 0.89, "RPBE": 0.98}], "agreement": {"margin": 0.05, "all methods but RPBE": {"on_each_member's_sign": {"agree": 9, "disagree": 0}, "on_each_pair's_order": {"agree": 34, "disagree": 0, "too_close_to_tell": 2}}, "all methods": {"on_each_member's_sign": {"agree": 9, "disagree": 0}, "on_each_pair's_order": {"agree": 31, "disagree": 3, "too_close_to_tell": 2}}, "r²SCAN+rVV10 against rev-vdW-DF2": {"on_each_member's_sign": {"agree": 9, "disagree": 0}, "on_each_pair's_order": {"agree": 35, "disagree": 0, "too_close_to_tell": 1}, "mean_difference": 0.0667, "mean_absolute_difference_as_percent_of_the_mean_size": 9.0, "mean_absolute_difference_in_changes_between_members_as_percent_of_their_mean_size": 10.7}, "optB88-vdW against rev-vdW-DF2": {"on_each_member's_sign": {"agree": 9, "disagree": 0}, "on_each_pair's_order": {"agree": 34, "disagree": 0, "too_close_to_tell": 2}, "mean_difference": 0.0789, "mean_absolute_difference_as_percent_of_the_mean_size": 10.7, "mean_absolute_difference_in_changes_between_members_as_percent_of_their_mean_size": 13.1}, "RPBE against rev-vdW-DF2": {"on_each_member's_sign": {"agree": 9, "disagree": 0}, "on_each_pair's_order": {"agree": 31, "disagree": 3, "too_close_to_tell": 2}, "mean_difference": 0.261, "mean_absolute_difference_as_percent_of_the_mean_size": 44.0, "mean_absolute_difference_in_changes_between_members_as_percent_of_their_mean_size": 107.5}}}]}